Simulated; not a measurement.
{"formula": "Ba3Er2P4S16", "space_group": "Pbcn", "property": "relaxed structure and ground state", "method": {"name": "revPBE+D3", "program": "our DFT code", "in_general": "The crystal is relaxed with density functional theory in our DFT code, a plane-wave PAW code, using revPBE+D3, with spin. That is revPBE, a GGA functional, with the D3(BJ) correction for dispersion forces. DFT starts from a learned potential's guess (PET-MAD or PET-OMat) where that lies near the starting structure, and from the starting structure too where the guess goes far. A few collinear magnetic orders are tried wherever a moment survives, and the relaxation keeps the starting symmetry unless such an order lowers it. All this is at 0 K, for perfectly ordered crystals, without zero-point energy, spin–orbit coupling or a Hubbard U.", "caveats": ["Holding 4f in the core can leave false steps in formation energy against La and Lu, which keep it in the valence. We haven't measured them in revPBE+D3. A frozen 4f shell overstates the lanthanides' contraction. In our r²SCAN tests against measured cells, insulators' volumes were typically 2% too large with Pr or Nd and 1 to 2% too small with Dy to Tm, against 0.5% too large with Y, La or Lu.", "Our PAW files hold the 4f electrons of Er in the core, as those of a trivalent ion, so its 4f moments and levels are left out unless a method treats that shell by name."]}, "notes": ["Er is calculated as trivalent, with its 4f electrons held in the core, so their moment and levels are left out. Its PAW file is pslibrary's, regenerated by Quantum ESPRESSO 7.5's atomic code with an added f projector that was set by agreement with VASP.", "Holding 4f in the core can leave false steps in formation energy against La and Lu, which keep it in the valence. We haven't measured them in revPBE+D3. A frozen 4f shell overstates the lanthanides' contraction. In our r²SCAN tests against measured cells, insulators' volumes were typically 2% too large with Pr or Nd and 1 to 2% too small with Dy to Tm, against 0.5% too large with Y, La or Lu."], "values": {"volume_Å3_per_atom": 23.66, "density_g_per_cm3": 3.88, "formation_energy_eV_per_atom": -1.261, "band_gap_eV": 2.32, "least_direct_gap_eV": 2.33, "magnetic_order_without_4f_moments": "none"}, "structure": {"cell": {"a": 18.818, "b": 10.115, "c": 12.431}, "sites": [["Ba", "4c", 0, 0.1195, 0.25], ["Ba", "8d", 0.228, 0.2146, 0.6166], ["Er", "8d", 0.0739, 0.3706, 0.888], ["P", "8d", 0.1025, 0.4944, 0.14], ["P", "8d", 0.1306, 0.0576, 0.9545], ["S", "8d", 0.0134, 0.3861, 0.0985], ["S", "8d", 0.0294, 0.1184, 0.9171], ["S", "8d", 0.0686, 0.3158, 0.6698], ["S", "8d", 0.1466, 0.0665, 0.1195], ["S", "8d", 0.1497, 0.1258, 0.3968], ["S", "8d", 0.1526, 0.4317, 0.2734], ["S", "8d", 0.1702, 0.4958, 0.5128], ["S", "8d", 0.1934, 0.206, 0.8875]], "relaxed_in": "revPBE+D3", "starting_structure": "a measured one from the Crystallography Open Database", "before_relaxation": {"space_group": "Pbcn", "cell": {"a": 19.078, "b": 10.241, "c": 12.568}, "sites": [["Ba", "4c", 0, 0.1194, 0.25], ["Ba", "8d", 0.2274, 0.2111, 0.6118], ["Er", "8d", 0.0734, 0.3715, 0.8872], ["P", "8d", 0.1023, 0.4947, 0.1401], ["P", "8d", 0.1311, 0.062, 0.9516], ["S", "8d", 0.0155, 0.3874, 0.0987], ["S", "8d", 0.0315, 0.1196, 0.9151], ["S", "8d", 0.0689, 0.3196, 0.6696], ["S", "8d", 0.1469, 0.0697, 0.1135], ["S", "8d", 0.15, 0.1176, 0.3943], ["S", "8d", 0.1518, 0.4326, 0.2702], ["S", "8d", 0.1676, 0.4948, 0.5137], ["S", "8d", 0.192, 0.2083, 0.8853]]}}, "measured": ["The calculation began from the structure of COD 4000671 (Klawitter et al., Chemistry of Materials, 2005, doi:10.1021/cm051860n)."], "notes_on_the_results": {"notes": ["Relaxed Ba₃Er₂P₄S₁₆: space group Pbcn, 100 atoms in the primitive cell, 23.66 Å³ per atom, 3.88 g/cm³", "Neighbours: Ba1 has 8 S at 3.23 to 3.36 Å [distorted BaS₈ cube]. Ba2 has 9 S at 3.20 to 3.43 Å. Er has 8 S at 2.71 to 2.96 Å. P1 and P2 have 4 S at 2.01 to 2.08 Å. S1 and S3 have 1 P at 2.06 to 2.07 Å, 2 Er at 2.77 to 2.96 Å and 1 Ba at 3.24 to 3.30 Å. S2 and S6 have 1 P at 2.01 to 2.06 Å, 1 Er at 2.71 to 2.87 Å and 1 Ba at 3.23 to 3.32 Å. S4 has 1 P at 2.08 Å and 3 Ba (1 at 3.23 and 2 at 3.24 Å). S5 has 1 P at 2.02 Å and 2 Ba at 3.23 and 3.36 Å. S7 and S8 have 1 P at 2.03 to 2.08 Å, 1 Er at 2.74 to 2.80 Å and 2 Ba at 3.20 to 3.43 Å. The shortest Ba–P distance is 3.79 Å.", "Formation energy: −1.261 eV per atom, from bcc Ba (space group Im-3m), hcp Er (space group P6_3/mmc), black P (space group Cmce; measured enthalpies usually start from red P or else from white P, which lies higher) and orthorhombic S₈ (space group Fddd).", "Magnetism: no moments survive from a start with parallel spins. Er's 4f moment is left out, since its 4f electrons are held in the core.", "Band gap (revPBE+D3): 2.32 eV, indirect, from Γ to a point near k = (0, 0.25, 0.25). At their nearest, the two edges' k-points lie 0.20 Å⁻¹ apart. The least direct gap is 2.33 eV, at a point near k = (0, 0, 0.17). Here k is in the reciprocal axes of the conventional cell."]}, "run_times": {"this_calculation": ["The learned potential PET-OMat, first guess at the structure, which DFT may not use (100 atoms): 16 s on 4 vCPUs (AMD EPYC).", "Our DFT code, revPBE+D3 single point, 2 runs (100 atoms): 5.2 min (4 k-points, spin-polarised) and 7.3 min (16 k-points) on 16 vCPUs (Intel Xeon).", "Our DFT code, revPBE+D3 relaxation (100 atoms, 4 k-points, 10 steps): 18 min on 16 vCPUs (Intel Xeon).", "Our DFT code, revPBE+D3 single point with band energies, 2 runs (100 atoms, 4 k-points): 5.6 min (bands at 20 k-points) and 10 min (bands at 37 k-points) on 16 vCPUs (Intel Xeon).", "s-dftd3, D3 dispersion energies at several volumes (100 atoms): 2 s on 4 vCPUs (AMD EPYC).", "Together these used 12 vCPU-hours."]}}